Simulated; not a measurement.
{"formula": "Er2Cu2In", "space_group": "P4/mbm", "property": "optical response and colour of a metal", "method": {"name": "r²SCAN", "program": "our DFT code", "known_error": "In our tests on 21 metals, its reflectance near 633 nm missed the measured one by 4 percentage points in the median, but by 19 to 28 in copper, TiN and AuAl₂, and in an earlier test by 38 in VN."}, "notes": ["The spectrum is that of independent particles, without local fields or spin–orbit coupling. The free electrons' damping isn't calculated, but taken as 0.1 eV. The transitions between bands are smeared by 0.1 eV, and their lifetimes, which would smooth peaks and dips, are left out.", "A reflectance is a flat surface's at normal incidence, and the colour is that of its mirror reflection in daylight. They and ε are means over polarisations. The film is free-standing and has that mean ε, and the sunlight is AM1.5G. The sphere is far smaller than the wavelength, and a value for a range is a mean over photon energy. The dip is the lowest clear local minimum from 390 to 750 nm, and its place is only rough.", "r²SCAN puts the filled d bands of Cu too high, so any transitions from them begin too low, in a true metal by some tenths of an eV. The 4f electrons of Er are held in the core, so every transition from or to them is missing.", "The lowest plasmon is taken as the first energy at which ε₁ rises through zero with an ε₂ under 2, or under 5 if that zero is sharp. The strongest peak of energy loss can lie far higher. Over 8 eV ε₁ often grazes zero, so the plasmon can be many eV wide, and another zero could have counted. Its energy hasn't been tested against measurement.", "The remaining notes are on the crystal's structure and ground state.", "Er is calculated as trivalent, with its 4f electrons held in the core, so their moment and levels are left out. Its PAW file is pslibrary's, regenerated with an added f projector that was set by agreement with VASP."], "values": {"unscreened_plasma_energy_of_free_electrons_eV": 4.14, "least_unscreened_plasma_energy_over_polarisations_eV": 3.42, "polarisation_of_plasmon_and_onset": "along c", "lowest_plasmon_eV": 13.73, "interband_onset_eV": null, "reflectance_percent": {"450 nm": 48, "550 nm": 48, "633 nm": 57, "650 nm": 58}, "permittivity_at_633_nm": {"ε1": -2.3, "ε2": 15}, "dip_in_reflectance": {"wavelength_nm": 510, "reflectance_percent": 42}, "interband_ε2": {"0.5 eV": 54, "0.75 eV": 30, "1 eV": 34, "1.25 eV": 29, "1.5 eV": 19, "2 eV": 16, "3 eV": 11, "5 eV": 5.8}, "plasmonic_quality_−ε1/ε2_at_633_nm": 0.15, "colour_CIELAB": {"L*": 76, "a*": 8, "b*": 3, "C*": 9}, "sunlight_absorbed_by_an_opaque_piece_percent": 40, "daylight_through_a_10_nm_film_percent": 33, "width_of_hyperbolic_range_eV": 0.0, "absorption_of_a_small_sphere_in_water_um2_per_um3": {"400 to 700 nm": 20, "700 to 1350 nm": 5.3}, "mean_interband_ε2_from_800_to_2500_nm": 31}, "structure": {"cell": {"a": 7.424, "c": 3.675}, "sites": [["Er", "4g", 0.1716, 0.6716, 0], ["Cu", "4h", 0.3795, 0.8795, 0.5], ["In", "2b", 0, 0, 0.5]], "relaxed_in": "r²SCAN", "starting_structure": "a calculated one from the Materials Project"}, "ground_state": {"method": "r²SCAN", "program": "our DFT code", "energy_above_hull_meV_per_atom": 0, "magnetic_order_without_4f_moments": "none"}, "notes_on_the_results": {"notes": ["The free electrons' plasma energy is 4.14 eV (3.4 across c and 5.3 along c). The plasmon is given for light polarised along c, where the crystal conducts best. That polarisation's ε₁ first rises through zero at 2.28 eV, but with an ε₂ of 5.5 that is too damped to count as a plasmon. The lowest zero that is sharp, or has little loss, is the plasmon at 13.73 eV.", "For light polarised along c, the ε₂ of the transitions between bands is already over 1 at 0.3 eV, the lowest energy that is looked at, so no onset is given. A clear window, in which it stays under 1 just above the plasmon, is looked for only where the plasmon lies under 5 eV.", "At 633 nm, depending on the polarisation, it reflects 54% across c and 63% along c, a contrast of 9 points.", "Between 0.5 and 5 eV, a small sphere of it in water absorbs with its most prominent peak at 2.20 eV, where its cross-section for each volume is 23 μm² per μm³ and ε is −1.5 + 5.4i for the polarisation that absorbs most. By 5 eV that cross-section has risen further, to 90. The sphere's plasmon needs ε₁ near −3.5 and a small ε₂.", "From 2.29 eV to 3.56 eV, ε₁ is negative for one polarisation and positive for another, and that is the widest of several such stretches. But to count as hyperbolic it has to be larger in size than ε₂ in both, and no such range is 0.05 eV wide. Within that stretch it comes nearest at 2.76 eV, where ε is −2.4 + 13i across c and 3.1 + 13i along c."]}, "run_times": {"this_property": ["Our DFT code, r²SCAN single point with independent-particle optics (10 atoms, 300 k-points, 79 empty bands): 22 min on 4 vCPUs (AMD EPYC)."]}}